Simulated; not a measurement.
{"fragment": "CNH2", "formula": "CH2N", "face": "Ti₅Si₃(0001)", "about": "Part of a network of reactions for the thermal atomic layer deposition of Ti5Si3 on itself. The slab was cut from the crystal at rev-vdW-DF2's lattice (a = 7.444, c = 5.105 Å), and is 7.7 Å thick, with its lowest 53% of atoms held and Si and Ti outermost. In rev-vdW-DF2 it had the lowest surface energy of 13 endings of 3 low-index faces that aren't polar, each in its smallest cell, at chemical potentials midway between those of the film's equilibria with its two neighbouring solids. It's a magnet in rev-vdW-DF2, with up to 0.3 μB on an atom, and the learned potentials that proposed its structures take no spin. In rev-vdW-DF2's tests of this slab with Cl, CO and an adatom, a finer k-mesh than the energies' moved an energy of adsorption by up to 0.005 eV (0.2%), and more held layers by 0.08 eV (3.8%), where the percentages are of those energies' mean size. The moments lie in the slab's held underside, and the calculated crystal has none. They vary by a few μB a cell with the method and the k-mesh, at little cost in energy. r²SCAN+rVV10 would make the clean slab a stronger magnet, and 10 meV an atom lower than without spin, but that state isn't used.", "method": "Plane-wave PAW DFT. rev-vdW-DF2 made the structures and vibrations, from starts that learned potentials proposed, and r²SCAN+rVV10, optB88-vdW and RPBE are single points on those structures. optB88-vdW is close kin to rev-vdW-DF2, so their agreement shows little, and RPBE has no dispersion, so it binds large fragments too weakly. A star marks what is adsorbed. Each fragment is alone in its cell on a clean face, where a film that grows is crowded and rough. Energies are electronic, with no zero-point energy unless they say so. The slab is Ti54Si36, with its lowest 48 atoms held, in a cell of 1.44 nm² by 22.5 Å, with a dipole correction. Its k-mesh is 2×2 shifted for structures and 3×3 shifted for energies, which are extrapolated from a Gaussian smearing of 0.2 eV. Each energy had a search for lower electronic states. rev-vdW-DF2's also tested for a magnet, and the other methods have spin only where it found one. Free molecules and solids were relaxed in rev-vdW-DF2 too, in cells and meshes of their own, and each method has one cutoff for them and the slab. Atoms count as bonded within 1.22 times the sum of their covalent radii plus 0.1 Å, and hollows of different stacking aren't told apart. Wavenumbers are with the slab held still, so by the reduced mass the stretch of a bond to one of its atoms is too low, by up to about half where that atom is much the lighter.", "search": "The learned potential PET-MAD relaxed 40 starts, which were made by docking it at random sites. It then tried 16 changes to the lowest. Another learned potential relaxed 96 more starts. DFT relaxed 3 of the proposed structures.", "known_errors": ["Against 9 binding energies of H, O and small molecules on Ru, Rh and Ir, derived from measurements, the mean absolute error was 0.33 eV (29% of the mean size) in rev-vdW-DF2, 0.49 (43%) in r²SCAN+rVV10, 0.33 (29%) in optB88-vdW and 0.29 (25%) in RPBE. In rev-vdW-DF2, all of them were too strong. RPBE's error is mostly that of NH₃ and two alkanes, which it binds too weakly or not at all. In rev-vdW-DF2, 7 differences between them of over 0.2 eV (0.61 on average) were 25% off, and 100% had the right sign. So rev-vdW-DF2 missed our pass mark (0.2 eV and 25%, with differences under 50% off and 85% right in sign). Trends between faces are barely tested. No measured case had a halogen, a precursor or a large ligand, or was on Mo or a compound.", "A random 75 early fragments were searched again, about three times as hard and from another seed. In rev-vdW-DF2 that found a state over 0.1 eV lower (3% of a mean formation energy) in 6 of them, by at most 0.8 eV. The larger ones among them had had about 50 to 65 starts on PET-MAD, where later ones have 112."], "formation_energy_eV": {"reaction": "CH4(g) + NH3(g) → CNH2* + 2.5 H2(g)", "rev-vdW-DF2": 0.22, "r²SCAN+rVV10": 0.35, "optB88-vdW": 0.24, "RPBE": 1.1, "range": "0.88 eV, 184% of their mean size (0.13 eV without RPBE)", "signs": "agree"}, "in_rev-vdW-DF2": {"bonded": "C to 3 Ti; N to 1 Ti", "bonds_to_the_slab_Å": {"C1–Ti(s)": [1.98, 2.09, 2.22], "N2–Ti(s)": [2.19]}, "own_bonds_Å": {"C1–N2": 1.42, "N2–H3": 1.02, "N2–H4": 1.02}, "bader_charge_e": -1.07, "bader_charges_e": {"C1": -0.71, "N2": -1.12, "H3": 0.38, "H4": 0.38}, "work_function_eV": {"clean": 4.54, "with_it": 4.15}, "d_band_centre_of_the_bonded_atoms_when_clean_eV": 0.95, "moment_of_the_cell_μB": {"clean": 2.07, "with_it": 2.61}, "largest_move_of_a_slab_atom_Å": 0.23, "wavenumbers_cm-1": "167 220 268 409 462 604 766 1080 1115 1558 3332 3416", "structure_Å": "C1 0.00 0.00 0.98; N2 0.98 0.36 1.95; H3 0.76 1.15 2.56; H4 1.46 -0.39 2.45; Ti(s) 0.05 -1.88 -0.19; Ti(s) -1.51 0.67 -0.11; Ti(s) 1.64 0.67 -0.11"}, "doubts": ["Some of these results are doubtful; see the notes after them."], "notes_on_the_results": {"doubts": ["It has no spin in r²SCAN+rVV10, which would make the slab a stronger magnet. Its energy includes rev-vdW-DF2's change with spin less the clean slab's, of -0.01 eV.", "It had the program's warning on its electronic state: unconfirmed state."]}, "run_times": ["a search for a fragment's poses with the learned potential PET-MAD (94 atoms): 415 s on 16 vCPUs (AMD EPYC).", "relaxations with a learned potential, and not DFT (94 atoms): 13 s on one shared H100.", "rev-vdW-DF2 relaxation of a slab, 4 runs (90 to 94 atoms): 360 to 1,719 s each on 16 vCPUs (AMD EPYC, Intel Xeon).", "rev-vdW-DF2 single point on a slab, with a search for lower electronic states, 5 runs (90 to 94 atoms): 119 to 2,087 s each on 16 vCPUs (AMD EPYC, Intel Xeon).", "r²SCAN+rVV10 single point on a slab, with a search for lower electronic states, 2 runs (90 to 94 atoms): 187 to 235 s each on 16 vCPUs (AMD EPYC).", "optB88-vdW single point on a slab, with a search for lower electronic states, 2 runs (90 to 94 atoms): 1,064 to 1,603 s each on 16 vCPUs (AMD EPYC, Intel Xeon).", "RPBE single point on a slab, with a search for lower electronic states, 2 runs (90 to 94 atoms): 799 to 1,910 s each on 16 vCPUs (AMD EPYC).", "rev-vdW-DF2 force constants of an adsorbate by finite differences in the DFT code (94 atoms): 834 s on 16 vCPUs (AMD EPYC)."]}